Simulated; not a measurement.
{"formula": "Sr2AuGaN", "space_group": "P2_1/m", "property": "orbital make-up of the electronic states", "method": {"name": "r²SCAN, with Löwdin's projections of the states", "program": "our DFT code", "known_error": "In our tests on 61 crystals, our DFT code and VASP agreed within 0.05 eV on a centre and 1 point on a share nine times in ten, but another choice of orbitals often changes a share by 10 to 60% of itself, and typically moves a centre by 0.1 eV, or by 0.3 for an early metal's d and 0.7 for a metal's p."}, "notes": ["Our DFT code projects the states on free atoms' orbitals, made orthogonal by Löwdin's method, and our own script averages over energy, so counts and shares are approximate.", "A shell's centre is the mean energy of the middle 80% of its filled states, over all its element's atoms, and its marks are the means around their 10% and 90% points. Its count includes its share of the bonds, so a formally empty shell has one too.", "What a shell has below the lowest energy that is counted, as in the 2s bands of N, O and F, is left out, so its count can be short.", "Energies are from the Fermi level, and states are counted down to −12 eV, or −17 for Ga 4s. A shell may have gaps between its marks, so its centre is a mean and needn't be a level. Weight in a distant band can pull a mark far out, and the centre too.", "Densities of states are of both spins, and are converged to about 5%, except beside narrow peaks and in dips. Those at the Fermi level are averaged over about 0.1 eV, so beside a steep edge they take in its tail.", "The rest of the states lies in shells that aren't named, such as most elements' outer s, or in no orbital, as between the atoms. Most metals' empty p shells aren't projected on, so their neighbours' counts and shares take in part of that weight.", "The empty d shell of Sr is projected on for the shares, and not for the counts.", "The d shell of Sr is wide enough to take in part of the neighbours' states, so its weight at the Fermi level can be too high.", "These states are calculated without spin–orbit coupling, which would split Au 5d."], "values": {"filled_shells": {"Au 5d": {"electrons_per_atom": 9.7, "centre_eV": -4.69, "lower_mark_eV": -5.2, "upper_mark_eV": -4.1}, "Ga 4s": {"electrons_per_atom": 1.4, "centre_eV": -5.8, "lower_mark_eV": -10.5, "upper_mark_eV": -0.9}, "Ga 4p": {"electrons_per_atom": 2.0, "centre_eV": -2.91, "lower_mark_eV": -5.8, "upper_mark_eV": -0.2}, "N 2p": {"electrons_per_atom": 4.6, "centre_eV": -2.68, "lower_mark_eV": -4.3, "upper_mark_eV": -1.3}}, "states_at_the_fermi_level_per_eV_per_atom": 0.6, "mean_states_per_eV_per_atom_in_ranges_from_the_fermi_level": {"−1.5 to 0 eV": 0.33, "−0.3 to 0 eV": 0.54, "0 to 0.3 eV": 0.43, "0 to 1.5 eV": 0.35}, "shares_at_the_fermi_level_percent": {"Sr 4d": 38, "Ga 4p": 24, "N 2p": 14, "Ga 4s": 4, "Au 5d": 2, "the rest": 19}, "states_at_the_fermi_level_per_eV_per_atom_of_its_element": {"Sr 4d": 0.57, "Au 5d": 0.067, "Ga 4s": 0.11, "Ga 4p": 0.7, "N 2p": 0.42}}, "structure": {"cell": {"a": 7.269, "b": 4.098, "c": 8.322, "beta": 108.07}, "sites": [["Sr", "2e", 0.1802, 0.25, 0.3891], ["Sr", "2e", 0.191, 0.25, 0.9525], ["Au", "2e", 0.6729, 0.25, 0.2979], ["Ga", "2e", 0.553, 0.25, 0.748], ["N", "2e", 0.8232, 0.25, 0.832]], "relaxed_in": "r²SCAN", "starting_structure": "a calculated one from the Alexandria database"}, "ground_state": {"method": "r²SCAN", "program": "our DFT code", "energy_above_hull_meV_per_atom": 51, "magnetic_order": "none"}, "notes_on_the_results": {"notes": ["Within 1.5 eV of the Fermi level the density of states, per eV and atom and averaged over about 0.1 eV, is highest (0.61) at −0.05 eV. It stays above half of that from −0.38 to +0.23 eV. Within 1.5 eV of the Fermi level it is lowest (0.15) at the lower end of that range."]}, "run_times": {"this_property": ["Our DFT code, r²SCAN single point with density of states, 2 runs (10 atoms, 225 k-points, 1,440-point k-mesh for the density of states): 70 to 74 s each on 16 vCPUs (Intel Xeon).", "Of these, the runs added for the analysis of the shells (methods run: r²SCAN) used 20 vCPU-minutes.", "Of these, the runs added for the analysis of the Fermi level (methods run: r²SCAN) used 19 vCPU-minutes.", "A calculation may also rest on runs that weren't added for it."]}}